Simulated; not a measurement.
{"material": "amorphous Y₇₁Si₂₉ oxide", "nominal_atomic_percent": {"O": 62.19, "Si": 10.96, "Y": 26.84}, "how_its_cells_were_made": "The learned potential PET-MAD-S 1.6 cooled 6 melts of about 100 atoms (starting temperature 3700 to 4200 K) at 82 to 92 K/ps, with its pressure corrected to DFT's, to 45% of their starting temperature, and then to 300 K in a few ps. VASP, in r²SCAN+rVV10 without spin, then relaxed each glass's atoms and volume at 0 K. Springs kept the hot anions from pairing. So fast a quench leaves more disorder than a real glass has, and the composition may really crystallise or unmix.", "cell": "Number 2 of 6. One cell's values scatter about the glass's.", "atoms_in_the_cell": {"O": 64, "Si": 11, "Y": 28}, "structure": {"method": "A learned potential's quench, last relaxed in r²SCAN+rVV10 by our DFT code.", "cubic_cell_side_angstrom": 11.141, "positions_angstrom": {"O": [[0.16, 4.22, 0.6], [6.17, 6.44, 0.62], [9.86, 2.88, 4.41], [3.63, 10.66, 3.42], [7.91, 0.12, 1.05], [5.58, 9.54, 1.87], [8.42, 9.1, 6.52], [9.97, 0.45, 2.98], [2.31, 2.03, 10.61], [3.83, 3.16, 7.51], [0.49, 9.37, 2.21], [8.77, 7.58, 9.91], [4.32, 1.29, 5.38], [5.55, 9.14, 7.24], [10.37, 9.57, 10.9], [7.13, 2.77, 4.58], [2.04, 8.41, 7.38], [10.92, 6.85, 7.41], [5.72, 1.98, 11.01], [6.64, 4.89, 6.41], [1.47, 8.98, 4.92], [8.6, 7.65, 1.68], [3.93, 0.53, 9.33], [6.25, 3.94, 1.45], [7.34, 2.71, 8.63], [3.92, 8.49, 5.21], [10.29, 1.79, 10.48], [6.49, 0.86, 6.95], [3.68, 10.99, 0.72], [9.4, 4.76, 6.54], [10.25, 9.24, 8.45], [3.97, 6.54, 7.93], [0.08, 10.99, 5.95], [10.1, 4.82, 8.98], [0.95, 4.58, 7.34], [7.51, 0.12, 9.36], [8.69, 2.75, 1.8], [5.6, 1.47, 2.45], [1.24, 4.22, 3.19], [0.2, 7.28, 10.27], [3.19, 10.46, 6.66], [3.16, 8.61, 1.82], [3.78, 5.81, 2.46], [9.5, 8.96, 4.23], [5.65, 9.07, 9.95], [6.89, 8.07, 4.65], [3.0, 7.9, 10.08], [1.67, 2.35, 5.35], [3.8, 3.07, 1.41], [1.71, 10.55, 10.14], [7.35, 10.58, 4.46], [0.86, 6.23, 4.61], [6.69, 6.85, 8.33], [9.17, 1.08, 7.63], [9.91, 5.35, 2.92], [6.17, 5.66, 3.66], [1.46, 1.37, 2.61], [4.25, 3.72, 4.24], [3.8, 6.0, 4.96], [5.67, 4.68, 10.02], [0.78, 1.72, 8.13], [8.1, 4.7, 10.87], [1.0, 6.53, 1.98], [2.52, 4.73, 10.05]], "Si": [[5.34, 2.59, 1.34], [0.33, 5.61, 3.2], [4.02, 9.96, 2.04], [10.16, 8.35, 9.81], [2.64, 9.07, 6.03], [7.6, 1.18, 8.08], [2.82, 0.52, 10.56], [6.57, 4.94, 0.22], [10.61, 5.29, 7.48], [8.05, 9.18, 4.94], [4.62, 5.23, 3.73]], "Y": [[7.42, 8.93, 8.49], [2.68, 1.4, 6.98], [0.55, 3.33, 9.72], [5.48, 6.92, 6.37], [1.42, 8.73, 0.4], [2.29, 4.7, 1.13], [10.63, 1.9, 6.16], [7.76, 4.92, 8.34], [1.92, 6.56, 8.64], [5.31, 10.51, 5.48], [7.88, 1.28, 3.2], [9.77, 5.98, 0.56], [3.4, 1.8, 3.42], [9.49, 9.71, 1.85], [3.83, 9.49, 8.66], [2.16, 4.44, 5.42], [10.79, 2.63, 2.39], [2.53, 7.48, 3.59], [0.71, 10.84, 3.73], [10.73, 0.18, 9.16], [6.64, 7.56, 2.45], [10.68, 8.81, 6.27], [8.26, 2.14, 11.0], [8.29, 4.49, 4.56], [6.08, 10.85, 0.03], [5.67, 2.87, 6.11], [5.02, 6.89, 9.84], [4.13, 3.14, 9.62]]}}, "density": {"method": "The volume that VASP's r²SCAN+rVV10 gave after the learned potential's quench.", "known_error": "It was 4% from the measured density (root mean square) in 45 oxide glasses and dense films.", "g_per_cm3": 4.59}, "thermal_conductivity": {"method": "Calculated by the harmonic theory of Allen and Feldman, in r²SCAN+rVV10 without spin, by our plane-wave PAW DFT code. That relaxed the cell's atoms again at its volume, to 0.003 eV/Å, and found its force constants by perturbation theory, at 500 eV and Γ. They were interpolated to 4×4×4 wavevectors, with the long-ranged forces of the Born charges. A mode's diffusivity sums its couplings to the others by the heat flux, and we gave that sum's delta function a Gaussian's standard deviation of 1.1 meV, which is four spacings of the lower half of the modes. The modes have Bose–Einstein statistics, and the structure is frozen at every temperature. Anharmonicity, the long free paths of sound waves, any electrons' heat and a film's interfaces are left out.", "known_error": "It usually reads low, and it failed its check on films. For about 55 bulk oxide glasses at room temperature, it gave a median 0.8 of the measured value, and 0.65 to 1.1 for eight in ten. About a quarter of those were measured as diffusivities, which we multiplied by our own heat capacities. For 19 oxide and nitride films the median was 0.8 too, but that range was 0.5 to 1.6, and it predicted the changes between one laboratory's films no better than assuming none. In–Zn and In–Ga–Zn oxides read 0.45 to 0.75, and no oxide of Hf or Zr could be checked. Other temperatures are nearly unchecked, and the cold values can be much lower still, as Si₃N₄'s was at 100 K.", "at_300_k_w_per_m_k": 0.831, "along_x_y_and_z_at_300_k_w_per_m_k": [0.845, 0.876, 0.77], "by_temperature_w_per_m_k": {"100 K": 0.461, "150 K": 0.614, "200 K": 0.715, "250 K": 0.783, "300 K": 0.831, "400 K": 0.889, "500 K": 0.921, "600 K": 0.941}}, "dielectric_response": {"method": "Perturbation theory in r²SCAN+rVV10 by our DFT code, on a shifted 2×2×2 mesh, with the ions' part from the harmonic modes at Γ. One soft mode can dominate that part in a cell.", "known_error": "These weren't themselves checked against measurements. In 356 oxide cells both constants were a median 2% above those of a method in VASP, whose static constant erred by about 25% against measured oxides. That one was 1.6 to 1.8 times too high for five of nine films with much La or Zr, and only 0.4 to 0.6 of the four highest measured constants, those of Nb₂O₅, SrTa₂O₆, LaLuO₃ and a bismuth borate.", "electronic_dielectric_constant": 3.49, "static_dielectric_constant": 14.7, "mean_born_charges_e": {"O": -2.15, "Si": 3.07, "Y": 3.7}}, "run_times": ["r²SCAN+rVV10 relaxation, perturbation theory with a field and Allen–Feldman sums in our DFT code (103 atoms): 402 s on 16 vCPUs (AMD EPYC)."]}